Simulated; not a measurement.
{"formula": "CaPb3I8", "space_group": "R-3m", "property": "relaxed structure and formation energy", "method": {"name": "r²SCAN+rVV10", "program": "dft", "known_error": "On layered crystals in our tests, it missed measured formation enthalpies by 0.08 eV per atom and volumes by 1.9% on average. Its competing phases and elements may have used any of our builds. Put on one zero, their energies agreed within 0.13 meV per atom in nine of ten, but about one magnetic run in fifty ended in another state."}, "notes": ["A learned potential took the relaxation's first steps, and DFT finished it. No distortion of lower symmetry was looked for, except any that an order of spins or orbitals brings, so the crystal may be unstable against one.", "The values with spin–orbit coupling rest on a further run, with no atom moved. All the others leave it out. In our tests on four compounds of Pb, formation energies lay 0.12 eV per atom below measured enthalpies on average without the coupling, and 0.03 below with it.", "The hull is built from a list of measured and predicted phases of these elements, in the same method. Most of those were relaxed by a learned potential and then loosely by DFT, which in a few left the potential's cell as it was.", "Without spin–orbit coupling, which lowers free atoms of Tl, Pb, Bi and Po, the cohesive energy is too high.", "A label such as Pb1 counts that element's sites, in the structure's order.", "The formation energy is relative to fcc Ca, fcc Pb and solid I₂.", "Without spin–orbit coupling, the gap in r²SCAN+rVV10 of a halide of Tl or Pb is typically about 10% too narrow.", "With spin–orbit coupling a gap in r²SCAN+rVV10 is usually too narrow, so it needn't be nearer the real one than the gap without."], "structure": {"cell": {"a": 4.537, "c": 84.577}, "sites": [["Ca", "3a", 0, 0, 0], ["Pb", "3b", 0, 0, 0.5], ["Pb", "6c", 0, 0, 0.4162], ["I", "6c", 0, 0, 0.0605], ["I", "6c", 0, 0, 0.1443], ["I", "6c", 0, 0, 0.228], ["I", "6c", 0, 0, 0.3128]], "relaxed_in": "r²SCAN+rVV10", "before_relaxation": {"source": "a calculated one, made by putting other elements into a structure from the Materials Project or the Crystallography Open Database and relaxing it with the learned potential PET-OMat", "space_group": "R-3m", "cell": {"a": 4.64, "c": 90.707}, "sites": [["Ca", "3a", 0, 0, 0], ["Pb", "3b", 0, 0, 0.5], ["Pb", "6c", 0, 0, 0.4165], ["I", "6c", 0, 0, 0.0624], ["I", "6c", 0, 0, 0.146], ["I", "6c", 0, 0, 0.2296], ["I", "6c", 0, 0, 0.3144]]}}, "values": {"formation_energy_eV_per_atom": -1.01, "energy_above_hull_meV_per_atom": 1, "cohesive_energy_eV_per_atom": 2.94, "band_gap_eV": 2.67, "gap_is_direct": true, "least_direct_gap_eV": 2.67, "density_g_per_cm3": 5.54, "volume_Å3_per_atom": 41.88, "magnetic_order": "none", "formation_energy_with_spin_orbit_eV_per_atom": -0.94, "band_gap_with_spin_orbit_eV": 1.8, "least_direct_gap_with_spin_orbit_eV": 1.8, "dimensions_of_bonding": 2, "is_polar": false, "nearest_neighbours_Å": {"Ca–I": 3.14, "Pb–I": 3.23}, "neighbours": {"Ca": "6 I at 3.14 Å [CaI₆ octahedron]", "Pb1 and Pb2": "6 I at 3.23 Å [PbI₆ octahedron]", "I1, I2 and I3": "3 Pb at 3.23 Å", "I4": "3 Ca at 3.14 Å"}, "lowest_mixture_of_other_formulas": [{"formula": "PbI2", "space_group": "P6_3mc", "share_of_atoms": 0.625, "formation_energy_eV_per_atom": -0.732, "structure_is_from": "the Materials Project"}, {"formula": "Ca2PbI6", "space_group": "P-31m", "share_of_atoms": 0.375, "formation_energy_eV_per_atom": -1.477, "structure_is_from": "Alexandria"}], "energy_above_that_mixture_meV_per_atom": 1}, "notes_on_the_results": {"notes": ["Through its 6 I, Ca shares edges with 6 Ca. Through its 6 I, each Pb shares edges with 6 Pb.", "The strongest bonds, judged by their lengths, form layers, and the shortest contact between those is I–I at 4.21 Å.", "Another structure of this formula, one from Alexandria in space group R-3m too, is level with the crystal, and has nearly the same volume.", "No moments survive from a start with parallel spins.", "The band gap is direct, at the zone-boundary point k = (0, 0, 1.5). Here k is in the reciprocal axes of the conventional cell."]}, "run_times": {"relaxation_and_ground_state": ["r²SCAN+rVV10 single point, 2 runs (12 atoms, 25 k-points): 10 s and 21 s (spin-polarised) on 4 vCPUs (Intel Xeon).", "r²SCAN+rVV10 relaxation, 2 runs (12 atoms): 7 s (100 k-points, 2 steps) and 12 s (25 k-points, 6 steps) on 16 vCPUs.", "r²SCAN+rVV10 single point with band energies (12 atoms, 25 k-points, bands at 24 k-points): 11 s on 16 vCPUs (Intel Xeon).", "r²SCAN+rVV10 single point with band energies (12 atoms, 25 k-points, bands at 11 k-points): 24 s on 4 vCPUs (Intel Xeon).", "r²SCAN+rVV10+SOC single point with band energies, 2 runs (12 atoms, 25 k-points): 19 s (bands at 8 k-points) and 40 s (with a search for the band edges over many further k-points) on 16 vCPUs (Intel Xeon).", "Together these used 27 vCPU-minutes."]}}